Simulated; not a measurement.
{"formula": "Dy6Zn23", "space_group": "Fm-3m", "property": "orbital make-up of the electronic states", "method": {"name": "r²SCAN, with Löwdin's projections of the states", "program": "our DFT code", "known_error": "In our tests on 61 crystals, our DFT code and VASP agreed within 0.05 eV on a centre and 1 point on a share nine times in ten, but another choice of orbitals often changes a share by 10 to 60% of itself, and typically moves a centre by 0.1 eV, or by 0.3 for an early metal's d and 0.7 for a metal's p."}, "notes": ["Our DFT code projects the states on free atoms' orbitals, made orthogonal by Löwdin's method, and our own script averages over energy, so counts and shares are approximate.", "A shell's centre is the mean energy of the middle 80% of its filled states, over all its element's atoms, and its marks are the means around their 10% and 90% points. Its count includes its share of the bonds, so a formally empty shell has one too.", "In our tests against measurement (in arXiv:1505.05245 and arXiv:2007.11150), r²SCAN put the d states of Zn and Cd 1.6 to 3.2 eV too high.", "Energies are from the Fermi level, and states are counted down to −17 eV. A shell may have gaps between its marks, so its centre is a mean and needn't be a level. Weight in a distant band can pull a mark far out, and the centre too.", "Densities of states are of both spins, and are converged to about 5%, except beside narrow peaks and in dips. Those at the Fermi level are averaged over about 0.1 eV, so beside a steep edge they take in its tail.", "The d shell of Dy is wide enough to take in part of the neighbours' states, so its weight in the filled states and at the Fermi level can be too high.", "The remaining notes are on the crystal's structure and ground state.", "Dy is calculated as trivalent, with its 4f electrons held in the core, so their moment and levels are left out. Its PAW file is pslibrary's, regenerated with an added f projector that was set by agreement with VASP."], "caution": "Some of these results are doubtful; see the notes after them.", "structure": {"cell": {"a": 12.531}, "sites": [["Dy", "24e", 0.2921, 0, 0], ["Zn", "4a", 0, 0, 0], ["Zn", "24d", 0, 0.25, 0.25], ["Zn", "32f", 0.1234, 0.1234, 0.1234], ["Zn", "32f", 0.3278, 0.3278, 0.3278]], "relaxed_in": "r²SCAN", "starting_structure": "a calculated one from the Materials Project"}, "values": {"filled_shells": {"Dy 5d": {"electrons_per_atom": 2.9, "centre_eV": -2.04, "lower_mark_eV": -6.3, "upper_mark_eV": -0.4}, "Zn 3d": {"electrons_per_atom": 10.0, "centre_eV": -7.67, "lower_mark_eV": -8.3, "upper_mark_eV": -7.1}}, "states_at_the_fermi_level_per_eV_per_atom": 0.31, "mean_states_per_eV_per_atom_in_ranges_from_the_fermi_level": {"−1.5 to 0 eV": 0.42, "−0.3 to 0 eV": 0.39, "0 to 0.3 eV": 0.27, "0 to 1.5 eV": 0.38}, "shares_at_the_fermi_level_percent": {"Dy 5d": 51, "Zn 3d": 2, "the rest": 47}, "states_at_the_fermi_level_per_eV_per_atom_of_its_element": {"Dy 5d": 0.77, "Zn 3d": 0.008}}, "ground_state": {"method": "r²SCAN", "program": "our DFT code", "energy_above_hull_meV_per_atom": 18, "magnetic_order_without_4f_moments": "none"}, "notes_on_the_results": {"notes": ["Within 1.5 eV of the Fermi level the density of states, per eV and atom and averaged over about 0.1 eV, is highest (0.62) at +0.85 eV. It stays above half of that from +0.63 to +1.08 eV. Within 1.5 eV of the Fermi level it is lowest (0.25) at +0.50 eV.", "The rest of the states lies in shells that aren't named, such as most elements' outer s, or in no orbital, as between the atoms. At the Fermi level it is so large that the named shells are a poor description. Most metals' empty p shells aren't projected on, so their neighbours' counts and shares take in part of that weight."]}, "run_times": {"this_property": ["Our DFT code, r²SCAN single point with density of states (29 atoms, 5×5×5 k-mesh, 9×9×9 k-mesh for the density of states): 36 s on 16 vCPUs (AMD EPYC)."]}}